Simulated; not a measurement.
{"formula": "Ag3CuF7", "space_group": "Cc", "property": "electric field gradients and quadrupole couplings", "method": {"name": "r²SCAN+U (U = 3 eV on Cu)", "program": "dft", "known_error": "In our tests on 74 crystals, none a known magnet or with a U, 83 quadrupole couplings lay typically 10% from the measured ones, but small ones can be far off, and in four salts with nearly degenerate d orbitals Fe's Mössbauer splittings were mostly 1.6 to 3 times too large."}, "notes": ["The gradients are for atoms at rest. Vzz is the tensor's principal value of largest size. A coupling is the size of eQVzz/h, for the isotope's tabulated quadrupole moment Q (Stone, IAEA, INDC(NDS)-0833, 2021). A site's number counts its element's sites in the structure's order.", "The gradients are those of the magnetic state, whose order, uneven filling of the orbitals or slight distortion can give a site a gradient or an asymmetry that the structure's symmetry forbids. Where it makes a site's atoms differ, the largest is given. An NQR line leaves out the hyperfine field of that order, which would split it.", "The remaining notes are on the crystal's structure and ground state.", "r²SCAN+U can choose the wrong magnetic order, or give one to a crystal that really has none.", "Where Cu is beyond divalent, the gap and the moments can be false: r²SCAN with a U gave both to LaCuO₃, whose films are paramagnetic metals (Wang et al., arXiv:2504.07369, 2025).", "With a U, an order of the d orbitals can distort a crystal far more than it really does."], "caution": "The crystal's structure or ground state is in some doubt; see the notes after the results.", "values": {"sites": {"Ag1": {"Vzz_1e21_V_per_m2": -2.79, "asymmetry": 0.79}, "Ag2": {"Vzz_1e21_V_per_m2": -10.7, "asymmetry": 0.46}, "Ag3": {"Vzz_1e21_V_per_m2": -10.8, "asymmetry": 0.29}, "Cu": {"Vzz_1e21_V_per_m2": -20.3, "asymmetry": 0.14, "Vzz_axis": "at 89° to its shortest bond (to F)", "isotope": "63Cu", "quadrupole_coupling_size_MHz": 108, "highest_NQR_line_MHz": 54.2}, "F1": {"Vzz_1e21_V_per_m2": 14.0, "asymmetry": 0.44}, "F2": {"Vzz_1e21_V_per_m2": 7.52, "asymmetry": 0.75}, "F3": {"Vzz_1e21_V_per_m2": 11.0, "asymmetry": 0.36}, "F4": {"Vzz_1e21_V_per_m2": -9.85, "asymmetry": 0.62}, "F5": {"Vzz_1e21_V_per_m2": -9.63, "asymmetry": 0.53}, "F6": {"Vzz_1e21_V_per_m2": 11.2, "asymmetry": 0.39}, "F7": {"Vzz_1e21_V_per_m2": 11.2, "asymmetry": 0.34}}}, "structure": {"cell": {"a": 8.166, "b": 7.244, "c": 10.233, "beta": 94.21}, "sites": [["Ag", "4a", 0, 0.032, 0], ["Ag", "4a", 0.0033, 0.4312, 0.4974], ["Ag", "4a", 0.2466, 0.2649, 0.2567], ["Cu", "4a", 0.2462, 0.2329, 0.7464], ["F", "4a", 0.0259, 0.3088, 0.0824], ["F", "4a", 0.0302, 0.2068, 0.357], ["F", "4a", 0.2251, 0.4632, 0.8379], ["F", "4a", 0.2451, 0.3731, 0.589], ["F", "4a", 0.2525, 0.094, 0.9047], ["F", "4a", 0.2631, 0.0023, 0.1634], ["F", "4a", 0.4727, 0.3144, 0.1823]], "relaxed_in": "r²SCAN+U (U = 3 eV on Cu)", "starting_structure": "a calculated one from the Alexandria database"}, "ground_state": {"method": "r²SCAN+U", "program": "dft", "energy_above_hull_meV_per_atom": 45, "magnetic_order": "ferrimagnetic"}, "notes_on_the_results": {"notes": ["Among the atoms of Cu, Vzz lies along 2 different directions.", "By Löwdin's projections, Cu's d orbitals hold 9.16 electrons, and dxy + dx²−y² − (dxz + dyz)/2 − dz² is −0.76, with z along the axis of Vzz. These counts move charge from anions to cations, so they compare only between sites with like neighbours, and to about 0.03 electron. A positive imbalance makes Vzz more positive, but uneven p orbitals, which aren't counted, often outweigh it.", "The remaining notes are on the crystal's structure and ground state.", "The crystal's relaxation began in space group Cm with 11 atoms in the primitive cell, and didn't keep that symmetry.", "Against the structure on which the magnetic orders were first compared, the lowest one's relaxation shifts atoms by up to 0.61 Å.", "The electrons with a U may settle in several states, and this is the lowest that a search found in this cell.", "The crystal has moments on Ag, which has no U, and in our tests on such compounds so narrow a gap in r²SCAN+U was typically a seventh of HSE06's."]}, "run_times": {"this_property": ["r²SCAN+U single point with electric field gradients (44 atoms, 150 k-points, spin-polarised): 26 min on 16 vCPUs (AMD EPYC).", "r²SCAN+U single point (44 atoms, 150 k-points, spin-polarised): 9.2 min on 32 vCPUs (AMD EPYC).", "Together these used 12 vCPU-hours."]}}